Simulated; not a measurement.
{"reaction": "[Co(H₂O)₆]²⁺ + C₆H₁₅NO₃ ⇌ [Co(C₆H₁₅NO₃)(H₂O)₂]²⁺ + 4 H₂O", "what": "Binding of C₆H₁₅NO₃, to give Co(II) with 1 × triethanolamine, at a net charge of +2", "ligand": {"name": "triethanolamine", "as_a_neutral_molecule": "C₆H₁₅NO₃", "SMILES_without_its_movable_protons,_and_with_its_donors_numbered": "[N:1](CC[O-:2])(CC[O-:3])CC[O-:4]"}, "about": "An equilibrium in water at 25 °C and infinite dilution, of the sort that decides what wet etches, cleans and polishes dissolve and keep in solution. A complex here has one central atom, and is given in its lowest form found, with whatever number of bound waters that has. Ions and ligands are crossed to fill series, so many of these species would really precipitate, polymerise or react further, or form too slowly to be seen, and none of that is considered.", "series": ["Binding of C₆H₁₅NO₃, to give M(II) with 1 × triethanolamine, at a net charge of +2", "Binding of L, with a charge of 0, to give Co(II) with 1 × L, at a net charge of +2", "Binding of C₆H₁₅NO₃, to give Co(II) with n × triethanolamine, at a net charge of +2"], "method": {"solvent": "There are two models of the water, both inside a continuum. The fuller one gives each solute 12 explicit outer waters, beyond any that are bound to its centre. The other has no outer waters. The continuum has no hydrogen bonds, and hydrates small or highly charged ions too weakly, so without outer waters a reaction that neutralises charge is often too favourable by many powers of ten.", "structures": "The learned potential OrbMol-v2, with a cheap continuum and corrections from DFT, searched the number of bound waters, the donors, the protons' places, the shape and the conformation. The lowest forms were then relaxed in B3LYP-D4 by PySCF, in C-PCM water with SMD's radii, with def2-SVP on H to F, def2-TZVP on heavier atoms (less the main groups' f functions), and diffuse functions on N, chalcogens and halogens. They were ranked by their free energy in ωB97M-V, the main method, less 8 kJ/mol for each bound water, which is our estimate of its gain from outer waters. The lowest was given outer waters, as were any close second and any likely form with one or two more bound waters, which may last only among outer ones. The lowest of those was then taken, by that method and the potential's vibrations, or by DFT's own where those were in doubt. It's used in every method. The model with no outer waters uses the form from which that cluster was begun, which needn't be its own lowest. Except under its clusters, a species is described below as it is with no outer waters.", "outer_waters": "The learned potential searched about 250 arrangements of the outer waters on that form, and B3LYP-D4 relaxed the whole of the likeliest cluster in which the solute keeps its protons and ligands. Its vibrations are from one-sided differences of DFT's forces, less the potential's estimate of their anharmonic error. A solute X has the chemical potential of X(H₂O)₁₂, less that of (H₂O)₁₂ at a twelfth of the liquid's concentration. One minimum so stands for the liquid's many arrangements. Bound waters may come off as it relaxes, which leaves more than 12 outer ones, and those further ones are subtracted at water's own chemical potential. The solute's conformation isn't searched again among the waters, so it may keep an inner hydrogen bond that they would really open. A free ligand, or an ion with only water's ligands, usually has the mean of two or three independent searches. Any CCSD(T) value with outer waters is ωB97M-V's, plus what CCSD(T) changes in the reaction without them, in which each proton is for this counted as H₃O⁺ less H₂O. There is none if a species has another form among the waters.", "free_energies": "All methods share the terms for nuclear motion: a rigid rotor with B3LYP-D4's unscaled harmonic vibrations, from differences of its forces, with Grimme's free-rotor entropy for modes under about 100 cm⁻¹. Small imaginary wavenumbers, which waters' nearly free turns often give, count as real. The terms include the spin's multiplicity and the symmetry number, which for a complex and its clusters is that of its donors on the nearest ideal polyhedron, halved if it's chiral and its ligand isn't. A linear complex has the whole molecule's, if that is larger. Other forms, conformers and orbital degeneracy aren't counted. Solutes are at 1 mol/L, and water is the pure liquid.", "energies": "Final energies are single points by PySCF, in the def2-TZVPD basis with density fitting, in SMD's continuum of water at 25 °C, with SMD18's radii for Br and I and at least 2 Å for each metal. Elements past Kr have def2's scalar-relativistic core potentials, and there is no other relativity, no spin–orbit coupling and no counterpoise correction. The second continuum is C-PCM, with 1.2 times the van der Waals radii (1.32 Å for H, and at least 2.4 Å for metals) and no surface tensions. The values in a vacuum are on the same structures. There most ions with two or more negative charges don't bind their last electrons, which only the basis holds in. Open shells are unrestricted. Several fillings of the centre's open shell were tried where its levels lie close.", "water": "With outer waters, a water molecule's chemical potential is the step from (H₂O)₁₂ to (H₂O)₁₃, by the means of about 16 searches of each. Without them, it's that of one molecule in the continuum, at 55.34 mol/L.", "properties": "Charges, spins and Wiberg's bond orders are of ωB97M-V's orbitals in SMD, in intrinsic atomic orbitals that are built on the free atoms' Hartree–Fock orbitals. The frontier levels are that calculation's too, where the lowest empty one is often a diffuse state, and the dipole is about the centre of mass.", "tests": "Of 464 species that were searched again with twice the starts, 13 came out over 14 kJ/mol lower with outer waters, which is 2.5 powers of ten in a constant, and 13 as much higher. The largest fall was 25 kJ/mol. Of 925 searches of outer waters on ions that had several, 1 ended over 25 kJ/mol above their middle one, or the lower of two. Such a stray is left out, but wouldn't be noticed in a complex with a ligand, which nearly always has only one. In 189 reactions with no outer waters, ωB97M-V/def2-QZVPPD was 2.9 kJ/mol from the main method on average (4.2% of their free energies' mean size). In 189 reactions with no outer waters, ωB97M-V by Psi4 was 0.9 kJ/mol from the main method on average (1.3% of their free energies' mean size).", "runs": "The runs below include those on rival forms, whose warnings needn't apply to the forms that are used."}, "results": [{"model": "with 12 outer waters", "equation": "[Co(H₂O)₆]²⁺ + C₆H₁₅NO₃ ⇌ [Co(C₆H₁₅NO₃)(H₂O)₂]²⁺ + 4 H₂O", "known_error": "Against 553 binding constants that were measured, or follow from measured constants, ωB97M-V's values with 12 outer waters were 2.5 powers of ten off on average (50% of their mean size), with a mean error of +1.8. The other methods' average misses were: PBE0-D3(BJ) 3.3, r²SCAN-D4 2.9, CCSD(T) 2.5 (on 131). Between like-charged cases that differ only in the ion or the ligand, the 2741 changes were off by 67% of their measured mean size, and 92% of the 1754 of a power of ten or more had the right sign. Within one oxidation state, the 2708 changes were off by 67% of their measured mean size, and 92% of the 1736 of a power of ten or more had the right sign. The check of ωB97M-V, whose marks were 2 powers of ten, 50% and 85%, was missed. For the 80 with a ligand that we class, like this one, as binding by three or more donors, the mean error was +6.2, with a standard deviation of 4.0. For the 78 with this case's charges, the mean error was +2.4, with a standard deviation of 1.8. For the 52 with this ion, the mean error was +2.8, with a standard deviation of 2.4. For the 4 with this ligand, the mean error was +5.7.", "scatter": "Independent searches of one solute's outer waters scatter by about 6 kJ/mol, which here is a standard deviation of about 1.3 in the value.", "log₁₀ K of binding": {"ωB97M-V": 7.5, "PBE0-D3(BJ)": 9.7, "r²SCAN-D4": 8.1}, "agreement": "The 3 methods agree in sign, and span 2.2, or 29% of ωB97M-V's value. They share the structures and the model of the water, whose errors aren't in that spread."}, {"model": "with no outer waters", "equation": "[Co(H₂O)₆]²⁺ + C₆H₁₅NO₃ ⇌ [Co(C₆H₁₅NO₃)(H₂O)₂]²⁺ + 4 H₂O", "known_error": "Against 553 binding constants that were measured, or follow from measured constants, ωB97M-V's values with no outer waters were 9.3 powers of ten off on average (185% of their mean size), with a mean error of +9.3. The other methods' average misses were: PBE0-D3(BJ) 10.0, r²SCAN-D4 10.1, LC-ωPBE-D3(BJ) 10.4, CCSD(T) 9.1 (on 188). Between like-charged cases that differ only in the ion or the ligand, the 2741 changes were off by 121% of their measured mean size, and 93% of the 1754 of a power of ten or more had the right sign. Within one oxidation state, the 2708 changes were off by 120% of their measured mean size, and 93% of the 1736 of a power of ten or more had the right sign. The check of ωB97M-V, whose marks were 2 powers of ten, 50% and 85%, was missed. For the 80 with a ligand that we class, like this one, as binding by three or more donors, the mean error was +16.8, with a standard deviation of 9.9. For the 78 with this case's charges, the mean error was +4.3, with a standard deviation of 3.5. For the 52 with this ion, the mean error was +7.8, with a standard deviation of 5.1. For the 4 with this ligand, the mean error was +8.6.", "log₁₀ K of binding": {"ωB97M-V": 10.0, "PBE0-D3(BJ)": 9.8, "r²SCAN-D4": 9.1, "LC-ωPBE-D3(BJ)": 12.5}, "agreement": "The 4 methods agree in sign, and span 3.4, or 34% of ωB97M-V's value. They share the structures and the model of the water, whose errors aren't in that spread.", "in_another_continuum": {"ωB97M-V in C-PCM": 9.4}}], "free_energy's_parts_kJ_per_mol": {"ωB97M-V energy in a vacuum": -74.6, "ωB97M-V SMD solvation": 72.3, "B3LYP-D4 nuclear motion, with spin and symmetry": -55.0, "total with no outer waters": -57.3, "ωB97M-V change to the model with outer waters": 14.7, "total with 12 outer waters": -42.6}, "species": [{"species": "[Co(H₂O)₆]²⁺", "spin": "quartet", "spins_tried": ["quartet"], "ωB97M-V_⟨S²⟩": 3.754, "coordination_number": 6, "shape": "octahedral", "bonds_to_the_centre": [{"donor": "H₂O", "B3LYP-D4_lengths_Å": [2.112, 2.113, 2.113, 2.126, 2.126, 2.126], "ωB97M-V_bond_orders": [0.16, 0.16, 0.16, 0.16, 0.16, 0.16]}], "ωB97M-V_charges_e": {"Co": 1.44, "H₂O, on average": 0.09}, "ωB97M-V_spin_on_the_centre": 2.8, "most_positive_proton": {"on": "O", "ωB97M-V_charge_e": 0.436, "B3LYP-D4_bond_length_Å": 0.971}, "ωB97M-V_levels_eV": {"highest filled": -10.672, "lowest empty": 0.311}, "ωB97M-V_dipole_D": 8.37, "ωB97M-V_SMD_solvation_energy_kJ_per_mol": -928.8, "B3LYP-D4_zero_point_energy_kJ_per_mol": 384.8, "B3LYP-D4_symmetric_stretch_of_the_bonds_to_the_centre_cm⁻¹": 346, "symmetry_number": 24, "searched": {"relaxations by the learned potential": 396, "constitutions ranked by DFT": 13, "forms that DFT began to relax": 12}, "other_forms": [{"form": "[Co(H₂O)₅]²⁺", "spin": "quartet", "shape": "trigonal bipyramidal", "donors": {"H₂O": 5}, "free_energy_above_it_with_no_outer_waters_kJ_per_mol": {"ωB97M-V": 27.5, "PBE0-D3(BJ)": 23.6, "r²SCAN-D4": 29.8, "LC-ωPBE-D3(BJ)": 21.7}}], "its_clusters_with_outer_waters": [{"hydrogen_bonds_given_to_the_outer_waters": 12, "hydrogen_bonds_taken_from_them": 6, "ωB97M-V_charge_on_them_e": 0.52, "B3LYP-D4_bonds_to_the_centre_Å": {"H₂O": [2.138, 2.142, 2.143, 2.153, 2.156, 2.156]}, "ωB97M-V_chemical_potential_less_that_with_no_outer_waters_kJ_per_mol": -12.3}, {"hydrogen_bonds_given_to_the_outer_waters": 12, "hydrogen_bonds_taken_from_them": 3, "ωB97M-V_charge_on_them_e": 0.63, "B3LYP-D4_bonds_to_the_centre_Å": {"H₂O": [2.072, 2.134, 2.137, 2.148, 2.15, 2.172]}, "ωB97M-V_chemical_potential_less_that_with_no_outer_waters_kJ_per_mol": -23.4}, {"hydrogen_bonds_given_to_the_outer_waters": 12, "hydrogen_bonds_taken_from_them": 4, "ωB97M-V_charge_on_them_e": 0.59, "B3LYP-D4_bonds_to_the_centre_Å": {"H₂O": [2.073, 2.13, 2.151, 2.156, 2.162, 2.167]}, "ωB97M-V_chemical_potential_less_that_with_no_outer_waters_kJ_per_mol": -14.9}]}, {"species": "C₆H₁₅NO₃", "spin": "singlet", "the_ligands'_movable_protons_are_on": {"alcohol O": 3}, "most_positive_proton": {"on": "O", "ωB97M-V_charge_e": 0.411, "B3LYP-D4_bond_length_Å": 0.968}, "ωB97M-V_most_negative_donor's_charge_e": -0.67, "ωB97M-V_levels_eV": {"highest filled": -8.46, "lowest empty": 1.077}, "ωB97M-V_dipole_D": 6.07, "ωB97M-V_SMD_solvation_energy_kJ_per_mol": -57.6, "B3LYP-D4_zero_point_energy_kJ_per_mol": 579.6, "symmetry_number": 1, "searched": {"relaxations by the learned potential": 220, "constitutions ranked by DFT": 2, "forms that DFT began to relax": 4}, "its_clusters_with_outer_waters": [{"hydrogen_bonds_given_to_the_outer_waters": 1, "hydrogen_bonds_taken_from_them": 5, "ωB97M-V_charge_on_them_e": -0.24, "ωB97M-V_chemical_potential_less_that_with_no_outer_waters_kJ_per_mol": 10.8}, {"hydrogen_bonds_given_to_the_outer_waters": 1, "hydrogen_bonds_taken_from_them": 5, "ωB97M-V_charge_on_them_e": -0.21, "ωB97M-V_chemical_potential_less_that_with_no_outer_waters_kJ_per_mol": 9.1}, {"hydrogen_bonds_given_to_the_outer_waters": 1, "hydrogen_bonds_taken_from_them": 5, "ωB97M-V_charge_on_them_e": -0.22, "ωB97M-V_chemical_potential_less_that_with_no_outer_waters_kJ_per_mol": 4.8}]}, {"species": "[Co(C₆H₁₅NO₃)(H₂O)₂]²⁺", "spin": "quartet", "spins_tried": ["quartet"], "ωB97M-V_⟨S²⟩": 3.755, "coordination_number": 6, "shape": "distorted octahedral", "opposite_each_other": ["H₂O and alcohol OH of C₆H₁₅NO₃", "H₂O and amine N of C₆H₁₅NO₃"], "bonds_to_the_centre": [{"donor": "alcohol OH of C₆H₁₅NO₃", "B3LYP-D4_lengths_Å": [2.102, 2.127, 2.135], "ωB97M-V_bond_orders": [0.17, 0.17, 0.15]}, {"donor": "amine N of C₆H₁₅NO₃", "B3LYP-D4_lengths_Å": [2.198], "ωB97M-V_bond_orders": [0.19]}, {"donor": "H₂O", "B3LYP-D4_lengths_Å": [2.095, 2.204], "ωB97M-V_bond_orders": [0.17, 0.13]}], "ωB97M-V_charges_e": {"Co": 1.4, "C₆H₁₅NO₃": 0.43, "H₂O, on average": 0.09}, "ωB97M-V_spin_on_the_centre": 2.78, "the_ligands'_movable_protons_are_on": {"alcohol O, bound to the centre": 3}, "most_positive_proton": {"on": "O", "ωB97M-V_charge_e": 0.438, "B3LYP-D4_bond_length_Å": 0.971}, "ωB97M-V_levels_eV": {"highest filled": -9.606, "lowest empty": 0.534}, "ωB97M-V_dipole_D": 3.6, "ωB97M-V_SMD_solvation_energy_kJ_per_mol": -790.9, "B3LYP-D4_zero_point_energy_kJ_per_mol": 722.5, "symmetry_number": 1, "searched": {"relaxations by the learned potential": 264, "constitutions ranked by DFT": 26, "forms that DFT began to relax": 9}, "other_forms": [{"form": "[Co(C₆H₁₅NO₃)(H₂O)₃]²⁺", "spin": "quartet", "shape": "octahedral", "donors": {"amine N of C₆H₁₅NO₃": 1, "alcohol OH of C₆H₁₅NO₃": 2, "H₂O": 3}, "the_ligands'_movable_protons_are_on": {"alcohol O": 1, "alcohol O, bound to the centre": 2}, "free_energy_above_it_with_no_outer_waters_kJ_per_mol": {"ωB97M-V": 12.1, "PBE0-D3(BJ)": 10.0, "r²SCAN-D4": 9.4, "LC-ωPBE-D3(BJ)": 16.5}}, {"form": "[Co(C₆H₁₅NO₃)(H₂O)₅]²⁺", "spin": "quartet", "shape": "octahedral", "donors": {"alcohol O of C₆H₁₅NO₃": 1, "H₂O": 5}, "the_ligands'_movable_protons_are_on": {"amine N": 1, "alcohol O": 2}, "free_energy_above_it_with_no_outer_waters_kJ_per_mol": {"ωB97M-V": 45.6, "PBE0-D3(BJ)": 38.4, "r²SCAN-D4": 26.6, "LC-ωPBE-D3(BJ)": 54.7}}], "B3LYP-D4_harmonic_wavenumbers_cm⁻¹": "53 83 93 109 118 147 158 168 185 198 204 222 224 259 266 282 286 314 321 332 333 362 381 410 430 452 461 520 552 564 592 609 656 758 870 878 905 926 929 1026 1029 1040 1065 1075 1077 1085 1155 1163 1210 1213 1224 1251 1270 1282 1304 1314 1320 1387 1390 1396 1437 1440 1442 1457 1461 1464 1480 1484 1488 1567 1577 3037 3054 3057 3061 3067 3069 3114 3123 3125 3128 3139 3149 3749 3756 3766 3769 3780 3828 3835", "B3LYP-D4_atoms_Å": "Co 0.000 0.000 0.000; N 1.150 -1.758 0.645; C 0.587 -2.935 -0.062; C -0.924 -2.844 -0.137; O -1.225 -1.554 -0.709; C 2.546 -1.472 0.244; C 2.626 -1.005 -1.200; O 1.631 0.022 -1.377; C 1.015 -1.909 2.117; C 0.731 -0.581 2.786; O -0.398 -0.007 2.089; H 0.986 -2.959 -1.083; H 0.886 -3.873 0.435; H -1.321 -3.639 -0.785; H -1.396 -2.919 0.854; H 2.925 -0.683 0.907; H 3.187 -2.362 0.375; H 3.626 -0.593 -1.401; H 2.436 -1.821 -1.912; H 0.177 -2.588 2.318; H 1.922 -2.364 2.548; H 0.477 -0.732 3.845; H 1.588 0.107 2.715; O 1.025 1.883 0.513; O -1.416 1.339 -0.770; H -1.912 1.083 -1.565; H 1.883 1.898 0.060; H -0.620 0.857 2.473; H -2.184 -1.403 -0.735; H -1.104 2.246 -0.925; H 1.222 2.060 1.447; H 1.489 0.215 -2.317", "forms_compared_with_outer_waters": {"about": "Each is from its own search, and as DFT left it. Their free energies are by ωB97M-V and the learned potential's vibrations, and are unsure by about 10 kJ/mol. ", "forms": [{"form": "[Co(C₆H₁₅NO₃)(H₂O)₂]²⁺", "spin": "quartet", "shape": "octahedral", "donors": {"amine N of C₆H₁₅NO₃": 1, "alcohol OH of C₆H₁₅NO₃": 3, "H₂O": 2}, "the_ligands'_movable_protons_are_on": {"alcohol O, bound to the centre": 3}, "free_energy_kJ_per_mol": 0}, {"form": "[Co(C₆H₁₅NO₃)(H₂O)₃]²⁺", "spin": "quartet", "shape": "octahedral", "donors": {"amine N of C₆H₁₅NO₃": 1, "alcohol OH of C₆H₁₅NO₃": 2, "H₂O": 3}, "the_ligands'_movable_protons_are_on": {"alcohol O": 1, "alcohol O, bound to the centre": 2}, "free_energy_kJ_per_mol": 7}, {"form": "[Co(C₆H₁₅NO₃)(H₂O)₅]²⁺", "spin": "quartet", "shape": "octahedral", "donors": {"alcohol O of C₆H₁₅NO₃": 1, "H₂O": 5}, "the_ligands'_movable_protons_are_on": {"amine N": 1, "alcohol O": 2}, "free_energy_kJ_per_mol": 15}]}, "its_clusters_with_outer_waters": [{"hydrogen_bonds_given_to_the_outer_waters": 7, "hydrogen_bonds_taken_from_them": 2, "ωB97M-V_charge_on_them_e": 0.44, "B3LYP-D4_bonds_to_the_centre_Å": {"alcohol OH of C₆H₁₅NO₃": [2.085, 2.105, 2.154], "amine N of C₆H₁₅NO₃": [2.204], "H₂O": [2.079, 2.215]}, "ωB97M-V_chemical_potential_less_that_with_no_outer_waters_kJ_per_mol": -30.1}], "the_first_cluster's_B3LYP-D4_atoms_Å": "Co 0.000 0.000 0.000; N 1.015 -1.712 0.947; C 0.393 -2.952 0.427; C -1.106 -2.772 0.279; O -1.309 -1.577 -0.481; C 2.422 -1.560 0.517; C 2.521 -1.359 -0.996; O 1.449 -0.510 -1.409; C 0.849 -1.606 2.416; C 0.655 -0.171 2.861; O -0.418 0.389 2.077; H 0.817 -3.171 -0.560; H 0.617 -3.810 1.083; H -1.537 -3.636 -0.249; H -1.606 -2.677 1.257; H 2.830 -0.681 1.034; H 3.026 -2.436 0.814; H 3.490 -0.897 -1.238; H 2.456 -2.318 -1.535; H -0.041 -2.181 2.700; H 1.711 -2.050 2.943; H 0.390 -0.142 3.929; H 1.562 0.431 2.705; O 1.388 1.693 0.337; O -1.321 1.343 -0.880; H -1.343 1.318 -1.873; H 1.572 2.225 -0.474; H -0.461 1.373 2.235; H -2.262 -1.481 -0.744; H -1.282 2.301 -0.606; H 1.038 2.325 0.994; H 1.611 -0.004 -2.251; O -4.224 3.740 0.208; H -4.793 3.985 -0.537; H -4.218 2.752 0.214; O -0.262 3.029 2.183; H -0.772 3.470 1.455; H -0.285 3.616 2.953; O -3.071 -0.309 2.481; H -2.104 -0.157 2.383; H -3.188 -1.260 2.333; O 1.435 1.015 -3.559; H 1.870 0.823 -4.424; H 0.459 1.016 -3.708; O -2.814 -1.099 -3.841; H -2.276 -1.895 -3.968; H -3.232 -1.212 -2.955; O -1.299 1.110 -3.560; H -1.720 1.818 -4.070; H -1.846 0.293 -3.722; O -0.012 5.155 -1.916; H 0.665 4.443 -2.022; H -0.417 5.254 -2.791; O 2.751 0.479 -5.906; H 2.492 -0.363 -6.313; H 2.601 1.140 -6.601; O -3.858 0.987 0.164; H -2.960 1.109 -0.227; H -3.671 0.570 1.041; O -1.491 3.868 -0.030; H -2.469 3.995 -0.045; H -1.074 4.443 -0.718; O 1.861 3.135 -1.954; H 1.771 2.416 -2.634; H 2.771 3.460 -2.034; O -3.857 -1.297 -1.287; H -4.502 -1.968 -1.015; H -4.071 -0.473 -0.778"}], "run_times": ["a search by a learned potential (OrbMol-v2, with a cheap continuum), with single points by B3LYP-D4 in C-PCM water in PySCF, 3 runs (3 to 22 atoms): 18 to 286 s each on 8 vCPUs (AMD EPYC).", "relaxation of the likeliest forms by B3LYP-D4 in C-PCM water, in PySCF, 3 runs (22 to 25 atoms): 254 to 1,046 s each on 8 vCPUs (AMD EPYC, Intel Xeon).", "a search by a learned potential (OrbMol-v2, with a cheap continuum), with single points and forces by B3LYP-D4 in C-PCM water in PySCF (22 atoms): 264 s on 8 vCPUs (AMD EPYC).", "relaxation of the likeliest forms by B3LYP-D4 in C-PCM water, in PySCF (3 atoms): 17 s on 4 vCPUs (AMD EPYC).", "vibrations by B3LYP-D4 in C-PCM water, in PySCF (3 atoms): 5 s on 4 vCPUs (AMD EPYC).", "def2-TZVPD single points in PySCF, in four functionals in SMD water, and in ωB97M-V also in C-PCM and a vacuum, 8 runs (3 to 25 atoms): 11 to 712 s each on 4 vCPUs (AMD EPYC, Intel Xeon).", "vibrations by B3LYP-D4 in C-PCM water, in PySCF, 3 runs (16 to 25 atoms): 251 to 530 s each on 16 vCPUs (AMD EPYC, Intel Xeon).", "a search of outer waters by a learned potential (OrbMol-v2, with a cheap continuum), 9 runs (55 to 77 atoms): 721 to 1,749 s each on 32 vCPUs (AMD EPYC, Intel Xeon).", "relaxation with outer waters by B3LYP-D4 in C-PCM water, in PySCF, 6 runs (55 to 61 atoms): 635 to 1,806 s each on 16 vCPUs (AMD EPYC, Intel Xeon).", "vibrations with outer waters by B3LYP-D4 in C-PCM water, in PySCF, 24 runs (55 to 68 atoms): 1,474 to 3,497 s each on 32 vCPUs (AMD EPYC, Intel Xeon).", "def2-TZVPD single points in PySCF, in three functionals in SMD water, 3 runs (55 atoms): 1,372 to 1,709 s each on 16 vCPUs (AMD EPYC).", "a search by a learned potential (OrbMol-v2, with a cheap continuum), with single points by B3LYP-D4 in C-PCM water in PySCF (25 atoms): 174 s on 16 vCPUs (AMD EPYC).", "def2-TZVPD single points in PySCF, in three functionals in SMD water, 5 runs (61 to 71 atoms): 753 to 2,368 s each on 32 vCPUs (AMD EPYC, Intel Xeon).", "a search by a learned potential (OrbMol-v2, with a cheap continuum), with single points and forces by B3LYP-D4 in C-PCM water in PySCF (44 atoms): 2,338 s on 16 vCPUs (Intel Xeon).", "relaxation of the likeliest forms by B3LYP-D4 in C-PCM water, in PySCF (41 atoms): 3,869 s on 16 vCPUs (Intel Xeon).", "def2-TZVPD single points in PySCF, in four functionals in SMD water, and in ωB97M-V also in C-PCM and a vacuum, 4 runs (32 to 41 atoms): 1,103 to 2,378 s each on 8 vCPUs (Intel Xeon).", "vibrations by B3LYP-D4 in C-PCM water, in PySCF, 4 runs (32 to 41 atoms): 1,158 to 2,081 s each on 32 vCPUs (AMD EPYC).", "relaxation with outer waters by B3LYP-D4 in C-PCM water, in PySCF, 3 runs (68 to 77 atoms): 1,874 to 3,173 s each on 32 vCPUs (AMD EPYC, Intel Xeon).", "def2-TZVPD single points in PySCF, in three functionals in SMD water (77 atoms): 1,985 s on 60 vCPUs (Intel Xeon)."]}